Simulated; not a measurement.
{"formula": "Ba3Nb16O23", "space_group": "Cmmm", "property": "band gap", "method": {"name": "HSE06, without phonons or spin–orbit coupling", "program": "dft", "known_error": "In our tests HSE06 closed several narrow gaps, of up to 0.3 eV, and an optical one of 0.75 eV. A zero can also be false where the real crystal has a lower symmetry."}, "notes": ["The calculation keeps the crystal's symmetry, so it could miss a gap that needs orbitals or charges to order, or atoms to pair."], "structure": {"cell": {"a": 12.493, "b": 20.962, "c": 4.167}, "sites": [["Ba", "2a", 0, 0, 0], ["Ba", "4i", 0, 0.201, 0], ["Nb", "4h", 0.3274, 0, 0.5], ["Nb", "4j", 0, 0.3989, 0.5], ["Nb", "8p", 0.1711, 0.3982, 0], ["Nb", "8q", 0.1667, 0.3048, 0.5], ["Nb", "8q", 0.169, 0.101, 0.5], ["O", "2c", 0.5, 0, 0.5], ["O", "4g", 0.334, 0, 0], ["O", "4h", 0.1596, 0, 0.5], ["O", "4i", 0, 0.4035, 0], ["O", "4j", 0, 0.1032, 0.5], ["O", "4j", 0, 0.2987, 0.5], ["O", "8p", 0.1598, 0.3005, 0], ["O", "8p", 0.1615, 0.0993, 0], ["O", "8q", 0.1665, 0.1996, 0.5]], "relaxed_in": "r²SCAN", "starting_structure": "a calculated one from the Materials Project"}, "values": {"band_gap_eV": 0.0}, "ground_state": {"method": "r²SCAN", "program": "dft", "energy_above_hull_meV_per_atom": 0, "band_gap_eV": 0.0, "magnetic_order": "none"}, "run_times": {"this_property": ["HSE06 single point with band energies (42 atoms, 63 k-points, bands at 5 k-points): 9.6 min on 32 vCPUs (AMD EPYC).", "HSE06 single point (42 atoms, 63 k-points): 6.8 min on 32 vCPUs (AMD EPYC).", "Together these used 8.7 vCPU-hours."]}}